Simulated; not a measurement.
{"material": "Nb₃Ga on InP(110)", "family": "metallic compounds on III–V and II–VI semiconductors", "design": {"semiconductor": "InP", "face": "(110)", "contact": "Nb3Ga"}, "name": "Nb₃Ga on InP(110)", "semiconductor": "InP", "semiconductor_face": "(110)", "contact": "Nb3Ga", "contact_structure": "relaxed from COD 1522559", "contact_space_group": "Pm-3n", "spin": "none, so any magnetic order is left out", "terminating_element": null, "segregated_element": null, "method": "Periodic cells of alternating semiconductor and contact, each with two interfaces and its own orientation of the contact, which takes the strain. The learned potential PET-MAD chose each cell's endings and arrangement. Our DFT code then relaxed all but the semiconductor's middle in r²SCAN (PAW, 480 eV). A barrier joins r²SCAN's Fermi level to the bulk's HSE06 band edges through the electrostatic potential in that middle, with spin–orbit coupling in the valence edge. It and the interface energy are means of the cell's two interfaces. The interface energy is against the bulk semiconductor and the strained contact, whose strain energy is the learned potential's, at the chemical potentials given, which are in the middle of any range that is left free, and against the pure element for any added atoms. That with no reservoir has each cell at the potentials that favour it least, of those that the two crystals allow. A relaxation has settled once its forces are under 0.12 eV/Å and the next step promises under 0.03 eV, or once they are under 0.35 eV/Å and two steps have gained under 0.03 eV.", "check_against_measurements": {"summary": "This method failed its comparison with measurements on such contacts. Against 47 published barriers of cleanly laid contacts on III–V crystals, nearly all pure metals and two on an antimony-covered face, it was 0.30 eV off (root mean square), and 0.19 eV too low on average. The difference between two contacts on one crystal was 0.22 eV off, which is worse than the 0.17 eV of predicting none, though the difference between two semiconductors under one metal did beat that. These compounds, the ordered alloys and interface energies are unchecked. So these values are this method's, and aren't known to be a real contact's.", "properties": {}}, "notes": ["with one cell, the barrier is that of the arrangement found, and another search could give a different one", "every interface is clean and at 0 K; the search lets the outer 3 to 4 Å of each crystal mix, which for a reactive metal can take up most or all of the contact, as that may be only 11 Å thick", "the search is short and can miss the lowest arrangement, and the barriers have no image lowering or band bending", "the k-mesh is shifted to leave out the zone's centre, so states at a band's very edge aren't sampled; a negative barrier means that the Fermi level lies in the band, and its size is rough", "VASP supplied the band edges' small steps from the k-mesh to the true extrema, and the spin–orbit shift"], "caution": "Some of these results are doubtful; see the notes after them.", "electron_barrier_eV": -0.02, "hole_barrier_eV": 1.36, "hse06_band_gap_eV": 1.34, "interface_energy_J_per_m2": 0.04, "interface_energy_with_no_reservoir_J_per_m2": 0.36, "values_are": "means over the cells", "cells_without_a_result": 0, "barrier_standard_error_eV": 0.14, "barrier_standard_error_is": "from the 0.14 eV by which such a contact's cells usually scatter", "chemical_potentials_against_the_elements_eV": {"In": -0.38, "P": -0.38, "Nb": -0.16, "Ga": -0.47}, "cells": [{"contact_face": "(110)", "contact_strains_percent": [-0.9, -0.9], "area_angstrom2": 73.9, "formula": "Ga12In37Nb43P42", "electron_barrier_eV": -0.02, "hole_barrier_eV": 1.36, "interface_energy_J_per_m2": 0.04, "rough_electron_barriers_at_the_semiconductors_upper_and_lower_faces_from_the_field_in_its_middle_eV": [-0.11, 0.07], "k_mesh": [4, 4, 1], "largest_force_eV_per_angstrom": 0.094, "relaxation_settled": true, "thickest_mixed_layer_angstrom": 1.3, "contact_atoms": 55, "contact_atoms_over_3.6_angstrom_from_the_semiconductors": 30, "structure_from_the_learned_potential": {"lattice_angstrom": [[4.174, 5.904, 0.0], [-8.349, 5.904, 0.0], [3.503, -0.526, 39.351]], "species": ["Ga", "Ga", "Ga", "Ga", "Nb", "Nb", "Nb", "Nb", "Nb", "Nb", "Nb", "Nb", "Nb", "Nb", "Nb", "Nb", "P", "P", "P", "In", "Nb", "In", "P", "P", "In", "In", "P", "P", "In", "In", "P", "In", "P", "In", "P", "P", "In", "P", "In", "In", "In", "In", "P", "P", "P", "In", "In", "In", "P", "P", "P", "In", "In", "In", "P", "P", "P", "In", "In", "In", "P", "P", "P", "In", "In", "In", "P", "P", "P", "In", "In", "In", "P", "P", "P", "In", "In", "In", "P", "P", "P", "P", "P", "In", "In", "P", "In", "In", "In", "P", "In", "P", "P", "P", "P", "Nb", "Nb", "Nb", "P", "Nb", "Nb", "Nb", "Ga", "Ga", "Ga", "Ga", "Nb", "Nb", "Nb", "Nb", "Nb", "Nb", "Nb", "Nb", "Nb", "Nb", "Nb", "Nb", "Ga", "Ga", "Ga", "Ga", "Nb", "Nb", "Nb", "Nb", "Nb", "Nb", "Nb", "Nb", "Nb", "Nb", "Nb", "Nb"], "cartesian_positions_angstrom": [[-1.671, 2.824, -17.0], [-1.722, 7.229, -16.928], [-5.877, 5.77, -16.934], [2.501, 4.29, -16.904], [0.984, 2.146, -16.08], [-0.2, 4.959, -16.028], [-3.243, 5.077, -16.024], [-4.335, 7.924, -15.847], [0.397, 7.98, -15.282], [2.502, 6.524, -15.199], [-1.672, 9.459, -15.157], [-3.782, 10.953, -15.055], [-2.019, 6.452, -14.054], [-5.538, 6.41, -14.014], [-1.312, 3.343, -13.929], [1.901, 3.642, -13.903], [0.386, 1.435, -13.808], [0.478, 5.819, -13.793], [-3.789, 4.313, -13.717], [-3.497, 8.845, -13.04], [-0.009, 8.01, -12.598], [3.288, 5.535, -12.007], [-5.669, 8.125, -11.877], [-1.906, 1.993, -11.672], [-0.534, 4.777, -11.585], [-4.269, 5.844, -11.427], [-1.955, 7.122, -11.319], [-4.16, 10.504, -9.574], [-2.184, 8.902, -9.399], [-6.117, 8.865, -9.388], [-4.196, 4.387, -9.358], [-2.081, 2.884, -9.29], [0.07, 4.302, -9.208], [-4.148, 11.777, -7.344], [-2.109, 7.402, -7.327], [-6.237, 7.371, -7.331], [-4.174, 5.904, -7.276], [2.089, 7.323, -7.261], [-0.026, 5.934, -7.264], [-2.087, 8.855, -5.218], [-6.262, 8.855, -5.218], [-2.087, 2.952, -5.218], [-4.174, 4.428, -5.218], [-4.174, 10.331, -5.218], [0.0, 4.428, -5.218], [-4.174, 5.904, -3.131], [-4.174, 11.807, -3.131], [0.0, 5.904, -3.131], [-2.087, 7.38, -3.131], [-6.262, 7.38, -3.131], [2.087, 7.38, -3.131], [-2.087, 8.855, -1.044], [-6.262, 8.855, -1.044], [-2.087, 2.952, -1.044], [-4.174, 4.428, -1.044], [-4.174, 10.331, -1.044], [0.0, 4.428, -1.044], [-4.174, 5.904, 1.044], [-8.349, 5.904, 1.044], [0.0, 5.904, 1.044], [-2.087, 7.38, 1.044], [-6.262, 7.38, 1.044], [2.087, 7.38, 1.044], [-2.087, 8.855, 3.131], [-6.262, 8.855, 3.131], [-2.087, 2.952, 3.131], [-4.174, 4.428, 3.131], [-4.174, 10.331, 3.131], [0.0, 4.428, 3.131], [-4.174, 5.904, 5.218], [-8.349, 5.904, 5.218], [0.0, 5.904, 5.218], [-2.087, 7.38, 5.218], [-6.262, 7.38, 5.218], [2.087, 7.38, 5.218], [2.101, 3.031, 7.184], [-2.083, 2.951, 7.263], [-2.12, 8.859, 7.31], [-0.013, 4.452, 7.338], [-4.176, 4.406, 7.345], [-4.171, 10.393, 7.388], [-6.229, 7.291, 9.154], [-2.096, 1.502, 9.381], [-0.039, 5.963, 9.406], [-4.127, 5.843, 9.464], [-2.119, 7.422, 9.469], [-4.176, 11.805, 9.583], [-6.098, 9.048, 10.862], [-2.265, 3.226, 11.237], [0.0, 4.493, 11.608], [-2.07, 8.742, 11.685], [-4.062, 10.436, 11.819], [-4.409, 4.671, 11.822], [2.056, 7.012, 12.947], [-6.63, 7.694, 12.991], [1.992, 4.429, 13.391], [-0.317, 6.189, 13.412], [-0.671, 3.008, 13.847], [-2.587, 7.204, 13.855], [-3.703, 3.044, 13.873], [-8.19, 6.048, 13.942], [-4.984, 5.96, 13.962], [-2.38, 9.816, 15.026], [-2.316, 5.07, 15.133], [-6.522, 8.227, 15.3], [1.772, 6.677, 15.312], [-0.85, 7.532, 15.9], [0.217, 4.478, 15.952], [-3.937, 7.447, 15.997], [-4.95, 10.443, 16.026], [-4.438, 4.534, 16.793], [-0.281, 1.546, 16.871], [-2.378, 3.008, 16.901], [-6.529, 5.994, 16.904], [-5.994, 8.952, 17.878], [-1.842, 5.989, 17.804], [-2.858, 8.937, 17.767], [1.254, 5.968, 17.865], [-4.443, 11.158, 18.746], [-0.278, 8.204, 18.723], [-4.437, 6.712, 18.736], [-0.29, 3.766, 18.729], [-7.065, 7.456, 19.629], [-2.892, 4.51, 19.657], [-6.004, 4.496, 19.662], [-1.858, 1.56, 19.661], [-4.432, 8.934, 20.582], [-0.294, 5.989, 20.611], [-2.351, 7.456, 20.604], [1.802, 4.511, 20.589], [-8.09, 5.966, 21.489], [-3.95, 3.015, 21.554], [-4.973, 5.945, 21.512], [-0.833, 3.043, 21.485]]}, "structure_relaxed_in_r2scan": {"lattice_angstrom": [[4.174, 5.904, 0.0], [-8.349, 5.904, 0.0], [3.517, -0.563, 39.393]], "species": ["Ga", "Ga", "Ga", "Ga", "Nb", "Nb", "Nb", "Nb", "Nb", "Nb", "Nb", "Nb", "Nb", "Nb", "Nb", "Nb", "P", "P", "P", "In", "Nb", "In", "P", "P", "In", "In", "P", "P", "In", "In", "P", "In", "P", "In", "P", "P", "In", "P", "In", "In", "In", "In", "P", "P", "P", "In", "In", "In", "P", "P", "P", "In", "In", "In", "P", "P", "P", "In", "In", "In", "P", "P", "P", "In", "In", "In", "P", "P", "P", "In", "In", "In", "P", "P", "P", "In", "In", "In", "P", "P", "P", "P", "P", "In", "In", "P", "In", "In", "In", "P", "In", "P", "P", "P", "P", "Nb", "Nb", "Nb", "P", "Nb", "Nb", "Nb", "Ga", "Ga", "Ga", "Ga", "Nb", "Nb", "Nb", "Nb", "Nb", "Nb", "Nb", "Nb", "Nb", "Nb", "Nb", "Nb", "Ga", "Ga", "Ga", "Ga", "Nb", "Nb", "Nb", "Nb", "Nb", "Nb", "Nb", "Nb", "Nb", "Nb", "Nb", "Nb"], "cartesian_positions_angstrom": [[-1.665, 2.853, -17.057], [-1.718, 7.263, -16.968], [-5.895, 5.785, -16.893], [2.498, 4.339, -16.932], [0.992, 2.193, -16.101], [-0.226, 4.978, -16.04], [-3.251, 5.132, -16.045], [-4.344, 7.931, -15.837], [0.41, 8.028, -15.33], [2.496, 6.559, -15.277], [-1.727, 9.434, -15.149], [-3.81, 10.948, -15.012], [-2.035, 6.439, -14.033], [-5.57, 6.393, -13.945], [-1.402, 3.304, -13.887], [1.857, 3.685, -13.874], [0.348, 1.478, -13.895], [0.474, 5.927, -13.883], [-3.825, 4.327, -13.782], [-3.579, 8.798, -13.046], [-0.099, 8.05, -12.61], [3.236, 5.496, -11.984], [-5.767, 8.047, -11.852], [-1.954, 1.989, -11.675], [-0.221, 4.65, -11.674], [-4.173, 5.844, -11.461], [-1.891, 7.092, -11.252], [-4.176, 10.488, -9.568], [-2.176, 8.907, -9.41], [-6.108, 8.824, -9.366], [-4.2, 4.409, -9.372], [-2.086, 2.913, -9.312], [0.073, 4.284, -9.209], [-4.171, 11.778, -7.36], [-2.107, 7.408, -7.317], [-6.245, 7.348, -7.297], [-4.166, 5.902, -7.289], [2.081, 7.342, -7.263], [-0.024, 5.935, -7.291], [-2.087, 8.855, -5.218], [-6.262, 8.855, -5.218], [-2.087, 2.952, -5.218], [-4.174, 4.428, -5.218], [-4.174, 10.331, -5.218], [0.0, 4.428, -5.218], [-4.174, 5.904, -3.131], [-4.174, 11.807, -3.131], [0.0, 5.904, -3.131], [-2.087, 7.38, -3.131], [-6.262, 7.38, -3.131], [2.087, 7.38, -3.131], [-2.087, 8.855, -1.044], [-6.262, 8.855, -1.044], [-2.087, 2.952, -1.044], [-4.174, 4.428, -1.044], [-4.174, 10.331, -1.044], [0.0, 4.428, -1.044], [-4.174, 5.904, 1.044], [-8.349, 5.904, 1.044], [0.0, 5.904, 1.044], [-2.087, 7.38, 1.044], [-6.262, 7.38, 1.044], [2.087, 7.38, 1.044], [-2.087, 8.855, 3.131], [-6.262, 8.855, 3.131], [-2.087, 2.952, 3.131], [-4.174, 4.428, 3.131], [-4.174, 10.331, 3.131], [0.0, 4.428, 3.131], [-4.174, 5.904, 5.218], [-8.349, 5.904, 5.218], [0.0, 5.904, 5.218], [-2.087, 7.38, 5.218], [-6.262, 7.38, 5.218], [2.087, 7.38, 5.218], [2.106, 3.031, 7.201], [-2.081, 2.949, 7.282], [-2.12, 8.852, 7.334], [-0.01, 4.456, 7.328], [-4.176, 4.411, 7.332], [-4.168, 10.403, 7.382], [-6.218, 7.305, 9.162], [-2.097, 1.525, 9.396], [-0.025, 5.969, 9.415], [-4.125, 5.834, 9.473], [-2.114, 7.423, 9.472], [-4.174, 11.833, 9.586], [-6.057, 9.031, 10.897], [-2.267, 3.258, 11.27], [0.014, 4.486, 11.554], [-2.055, 8.771, 11.692], [-4.059, 10.459, 11.781], [-4.409, 4.723, 11.833], [2.028, 6.998, 12.942], [-6.605, 7.706, 13.012], [1.973, 4.427, 13.43], [-0.325, 6.161, 13.42], [-0.658, 3.008, 13.869], [-2.545, 7.292, 13.899], [-3.75, 3.037, 13.837], [-8.235, 6.048, 13.963], [-4.976, 5.941, 13.986], [-2.397, 9.816, 15.052], [-2.34, 5.045, 15.072], [-6.532, 8.231, 15.298], [1.759, 6.715, 15.298], [-0.844, 7.516, 15.953], [0.195, 4.49, 15.983], [-3.919, 7.423, 16.046], [-4.962, 10.479, 16.082], [-4.444, 4.539, 16.781], [-0.29, 1.538, 16.885], [-2.376, 3.031, 16.92], [-6.517, 5.991, 16.891], [-5.956, 8.954, 17.841], [-1.86, 5.967, 17.771], [-2.855, 8.957, 17.753], [1.259, 5.955, 17.862], [-4.434, 11.182, 18.772], [-0.281, 8.198, 18.743], [-4.432, 6.708, 18.763], [-0.271, 3.748, 18.739], [-7.035, 7.462, 19.647], [-2.869, 4.515, 19.709], [-6.022, 4.506, 19.7], [-1.861, 1.576, 19.664], [-4.424, 8.936, 20.561], [-0.311, 5.952, 20.594], [-2.329, 7.46, 20.694], [1.812, 4.526, 20.629], [-8.092, 5.957, 21.477], [-3.95, 2.991, 21.53], [-4.93, 5.936, 21.486], [-0.81, 3.027, 21.472]]}}], "notes_on_the_results": {"notes": ["in cell 1 the two interfaces together are rich in the semiconductor's anions, as the search could choose among a face's endings and add atoms; a real contact with fewer to draw on could have another barrier", "at electron barriers under 0.09 eV the Fermi level is inside r²SCAN's own conduction band, whose electrons may hold the barrier up", "the search could add or remove atoms at the chemical potentials given, as if from a reservoir, and the interface energy includes what that gained; had the two crystals been their only source, with pure elements left over, the same cells would give 0.36 J/m², or less if those elements reacted in turn"]}, "run_times": ["structure search with the learned potential PET-MAD (134 atoms): 1,157 s on 16 vCPUs (AMD EPYC).", "r²SCAN relaxation in our DFT code (134 atoms): 339 s on 16 vCPUs (Intel Xeon).", "r²SCAN single point in our DFT code (134 atoms): 764 s on 16 vCPUs (AMD EPYC)."]}